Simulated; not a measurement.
{"formula": "K3LiZn2F8", "space_group": "P-3m1", "property": "relaxed structure and formation energy", "method": {"name": "r²SCAN", "program": "dft", "known_error": "On oxides and halides in our tests, it missed measured formation enthalpies by 0.07 eV per atom and volumes by 1% on average. Its competing phases and elements may have used any of our builds. Put on one zero, their energies agreed within 0.13 meV per atom in nine of ten, but about one magnetic run in fifty ended in another state."}, "notes": ["A learned potential took the relaxation's first steps, and DFT finished it. No distortion of lower symmetry was looked for, except any that an order of spins or orbitals brings, so the crystal may be unstable against one.", "The hull is built from a list of measured and predicted phases of these elements, in the same method. Most of those were relaxed by a learned potential and then loosely by DFT, which in a few left the potential's cell as it was.", "A label such as K1 counts that element's sites, in the structure's order.", "The formation energy is relative to bcc K, bcc Li, hcp Zn and F₂ molecules.", "Our list of phases has no other structure of this formula, so none was compared.", "The gap of a halide in r²SCAN is typically 25 to 35% too narrow, by our tests."], "values": {"formation_energy_eV_per_atom": -2.809, "energy_above_hull_meV_per_atom": 95, "cohesive_energy_eV_per_atom": 3.82, "band_gap_eV": 5.57, "gap_is_direct": true, "least_direct_gap_eV": 5.57, "density_g_per_cm3": 3.25, "volume_Å3_per_atom": 14.87, "magnetic_order": "none", "dimensions_of_bonding": 3, "is_polar": false, "nearest_neighbours_Å": {"Zn–F": 1.84, "Li–F": 2.05, "K–F": 2.47}, "neighbours": {"K1": "12 F (6 at 2.91 and 6 at 3.30 Å) [distorted KF₁₂ icosahedron]", "K2": "10 F (1 at 2.47, 3 at 2.79 and 6 at 2.86 Å)", "Li": "6 F at 2.05 Å [LiF₆ octahedron, angles 85 to 95°]", "Zn": "4 F (1 at 1.84 and 3 at 1.91 Å) [ZnF₄ tetrahedron, angles 100 to 118°]", "F1": "1 Zn at 1.84 Å and 4 K (1 at 2.47 and 3 at 3.30 Å)", "F2": "1 Zn at 1.91 Å, 1 Li at 2.05 Å and 4 K (1 at 2.79, 2 at 2.86 and 1 at 2.91 Å)"}, "shortest_distances_of_other_pairs_Å": {"K–Zn": 3.11, "K–Li": 3.42, "K–K": 3.79, "Li–Zn": 3.94}, "lowest_mixture_of_other_formulas": [{"formula": "K3Zn2F7", "space_group": "I4/mmm", "share_of_atoms": 0.857, "formation_energy_eV_per_atom": -2.859, "structure_is_from": "the Materials Project"}, {"formula": "LiF", "space_group": "Fm-3m", "share_of_atoms": 0.143, "formation_energy_eV_per_atom": -3.171, "structure_is_from": "the Materials Project"}], "energy_above_that_mixture_meV_per_atom": 95}, "structure": {"cell": {"a": 5.688, "c": 7.429}, "sites": [["K", "1a", 0, 0, 0], ["K", "2d", "1/3", "2/3", 0.3729], ["Li", "1b", 0, 0, 0.5], ["Zn", "2d", "1/3", "2/3", 0.7919], ["F", "2d", "1/3", "2/3", 0.0401], ["F", "6i", 0.1623, 0.8377, 0.6721]], "relaxed_in": "r²SCAN", "before_relaxation": {"source": "a calculated one from the Alexandria database", "space_group": "P-3m1", "cell": {"a": 5.844, "c": 7.569}, "sites": [["K", "1a", 0, 0, 0], ["K", "2d", "1/3", "2/3", 0.3684], ["Li", "1b", 0, 0, 0.5], ["Zn", "2d", "1/3", "2/3", 0.7897], ["F", "2d", "1/3", "2/3", 0.0376], ["F", "6i", 0.1628, 0.8372, 0.6724]]}}, "notes_on_the_results": {"notes": ["Through its 6 F, Li shares corners with 6 Zn. Through its 4 F, Zn shares corners with 3 Li. That count leaves out K.", "No moments survive from a start with parallel spins.", "The band gap is direct, at Γ. The valence bands are as high at a point near k = (0, 0.08, 0.33), to within 0.01 eV. Here k is in the reciprocal axes of the conventional cell."]}, "run_times": {"relaxation_and_ground_state": ["The learned potential PET-MAD, first guess at the structure, which DFT may not use (14 atoms): 13 s on 4 vCPUs (AMD EPYC).", "r²SCAN single point, 2 runs (14 atoms): 13 s (48 k-points, spin-polarised) and 15 s (240 k-points) on 4 vCPUs (Intel Xeon).", "r²SCAN relaxation (14 atoms, 48 k-points, 5 steps): 16 s on 4 vCPUs (Intel Xeon).", "r²SCAN single point with band energies, 2 runs (14 atoms, 48 k-points): 10 s (bands at 16 k-points) and 16 s (bands at 38 k-points) on 4 vCPUs (Intel Xeon).", "Together these used 5.5 vCPU-minutes."]}}